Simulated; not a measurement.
{"step": "RuHCl3* → RuCl3* + H*", "face": "RuAl(110)", "about": "Part of a network of reactions for the thermal atomic layer deposition of RuAl on itself. The slab was cut from the crystal at rev-vdW-DF2's lattice (a = 2.993 Å), and is 6.3 Å thick, with its lowest 50% of atoms held and Al and Ru outermost. In rev-vdW-DF2 its surface energy is 42% above that of the lowest face that was tried, (100), at chemical potentials midway between those of the film's equilibria with its two neighbouring solids. In rev-vdW-DF2's tests of this slab with Cl, CO and an adatom, a finer k-mesh than the energies' moved an energy of adsorption by up to 0.007 eV (0.4%), a wider cell (where the site was the same) by 0.01 eV (0.6%), and more held layers by 0.05 eV (2.7%), where the percentages are of those energies' mean size. The clean slab has no moment in rev-vdW-DF2, but r²SCAN+rVV10 has a magnetic state that is 1 meV an atom lower, which isn't used.", "method": "Plane-wave PAW DFT in our DFT code. rev-vdW-DF2 made the structures and vibrations, from starts that learned potentials proposed, and r²SCAN+rVV10, optB88-vdW and RPBE are single points on those structures. optB88-vdW is close kin to rev-vdW-DF2, so their agreement shows little, and RPBE has no dispersion, so it binds large fragments too weakly. A star marks what is adsorbed. Each fragment is alone in its cell on a clean face, where a film that grows is crowded and rough. Energies are electronic, with no zero-point energy unless they say so. The slab is Al32Ru32, with its lowest 32 atoms held, in a cell of 1.01 nm² by 22.5 Å, with a dipole correction. Its k-mesh is 2×2 shifted for structures and 3×3 for energies, which are extrapolated from a Gaussian smearing of 0.2 eV. Each energy had a search for lower electronic states. rev-vdW-DF2's also tested for a magnet, and the other methods have spin only where it found one. Wavenumbers are with the slab held still, so by the reduced mass the stretch of a bond to one of its atoms is too low, by up to about half where that atom is much the lighter. Reactants and products are each at their lowest found, and apart, from runs that aren't among those timed here. Atoms count as bonded within 1.22 times the sum of their covalent radii plus 0.1 Å, and hollows of different stacking aren't told apart.", "search": "The learned potential PET-MAD began 18 scans and 40 guesses with the bonds half made, and refined the lowest, which it also tried at 24 other places. Another learned potential climbed from 32 copies of the lowest tops. DFT tried 3 of the lowest paths, and a lower one may exist. Moves between sites and conformers are taken to be faster than the step. One calculator jumped between all these structures, which is the likely cause of any warning on its trajectory's energy.", "known_errors": ["Against 15 barriers of small molecules on Ru, Rh, Ir and NiAl, derived from measurements (three are those of functionals that match molecular beams, one of them RPBE), the mean absolute error was 0.41 eV (46% of the mean size) in rev-vdW-DF2, 0.50 (55%) in r²SCAN+rVV10, 0.35 (39%) in optB88-vdW and 0.16 (18%) in RPBE. On average rev-vdW-DF2 put the 7 from the gas 0.56 eV (77%) too low, the 5 splittings on the surface 0.29 eV (31%) too low and the 3 recombinations 0.28 eV (22%) too high. In rev-vdW-DF2, 29 differences between them of over 0.2 eV (0.87 on average) were 58% off, and 86% had the right sign. So rev-vdW-DF2 missed our pass mark (0.2 eV and 25%, with differences under 50% off and 85% right in sign). RPBE met it. Trends between faces are barely tested. No measured case had a halogen, a precursor or a large ligand, or was on Mo or a silicide.", "In all 26 whole reactions that were checked against tabulated enthalpies (of metal halides, carbonyls and RuO₄), all four methods put the way from the gaseous precursor to the film too far uphill, by a mean 1.6 to 1.9 eV a molecule (47% to 57% of the mean size). Their spread doesn't show this error, and how it's shared among the steps is unknown.", "A random 162 steps were searched again on PET-MAD alone, about three times as hard and from another seed. In rev-vdW-DF2 its top was over 0.1 eV lower (about 14% of a typical barrier) in 24, and that much higher in 11. Only 10 of the lower ones were converged saddles that lead to the products, and those were at most 0.5 eV lower.", "As a test of the program alone, VASP made r²SCAN+rVV10 single points on the same structures for 1099 steps of smaller fragments without spin. Its barriers differed from our DFT code's by a mean 0.004 eV (0.6% of their mean size), and by at most 0.03."], "outcome": "The top is a saddle that was converged on DFT's forces, with a negative curvature along its mode. DFT relaxations from its two sides gave the structures before and after it. Those could stop at 0.05 eV/Å, so either may be a shelf and no true minimum.", "top_above_the_reactants_eV": {"rev-vdW-DF2": 0.33, "r²SCAN+rVV10": 0.16, "optB88-vdW": 0.46, "RPBE": 0.51, "range": "0.35 eV, 96% of their mean size (0.30 eV without RPBE)"}, "reaction_energy_eV": {"rev-vdW-DF2": 0.13, "r²SCAN+rVV10": 0.03, "optB88-vdW": 0.22, "RPBE": 0.25, "range": "0.22 eV, 140% of their mean size (0.19 eV without RPBE)", "signs": "too near zero to tell"}, "rates": {"about": "By transition-state theory, at kT/h over the highest in free energy of the top and the two sides, with no tunnelling, diffusion or count of equivalent paths. Where two fragments meet, a constant is per site, and is to be multiplied by both coverages. The adsorbate's atoms vibrate harmonically on a rigid slab, with imaginary modes and those under 50 cm⁻¹ raised to that, which understates the entropy of what is loosely bound.", "°C": [200, 300, 400], "forward": {"rev-vdW-DF2_zero_point_change_to_the_top_eV": -0.08, "rev-vdW-DF2_prefactor_over_the_top_at_300_°C_per_s": "4.3e+12", "log10_rate_constant_per_s": {"rev-vdW-DF2": [10.0, 10.5, 10.9], "r²SCAN+rVV10": [11.7, 12.0, 12.1], "optB88-vdW": [8.6, 9.4, 9.9], "RPBE": [8.0, 8.9, 9.5], "range": [3.7, 3.1, 2.6], "range_without_RPBE": [3.1, 2.6, 2.2]}}, "backward": {"rev-vdW-DF2_zero_point_change_to_the_top_eV": -0.05, "rev-vdW-DF2_prefactor_over_the_top_at_300_°C_per_s": "3.9e+12", "log10_rate_constant_per_s": {"rev-vdW-DF2": [11.0, 11.3, 11.6], "r²SCAN+rVV10": [11.7, 11.9, 12.0], "optB88-vdW": [10.5, 10.9, 11.2], "RPBE": [10.3, 10.8, 11.1], "range": [1.4, 1.1, 0.9], "range_without_RPBE": [1.2, 1.0, 0.8]}}}, "in_rev-vdW-DF2": {"apart": {"RuHCl3*": "Ru to 1 Al and 2 Ru; Cl to 1 Ru (×3); H to 1 Ru", "RuCl3*": "Ru to 2 Al and 2 Ru; Cl to 1 Ru; Cl to 2 Ru (×2)", "H*": "H to 2 Ru"}, "along_the_path": {"before": {"eV_against_the_top_on_the_structures_mesh": -0.03, "parting_Ru1–H5_Å": 1.76, "bonded": "Ru to 2 Al and 2 Ru; Cl to 2 Ru (×3); H to 1 Ru"}, "top": {"eV_against_the_top_on_the_structures_mesh": 0.0, "parting_Ru1–H5_Å": 2.11, "bonded": "Ru to 2 Al and 2 Ru; Cl to 2 Ru (×3); H to 1 Al and 1 Ru"}, "after": {"eV_against_the_top_on_the_structures_mesh": -0.09, "parting_Ru1–H5_Å": 3.17, "bonded": "Ru to 2 Al and 2 Ru; Cl to 2 Ru (×3); H to 1 Al and 2 Ru"}}, "at_the_top": {"bonds_to_the_slab_Å": {"Ru1–Al(s)": [2.49, 2.5], "Ru1–Ru(s)": [2.7, 2.75], "Cl2–Ru(s)": [2.48, 2.52], "Cl3–Ru(s)": [2.47, 2.51], "Cl4–Ru(s)": [2.47, 2.48], "H5–Ru(s)": [1.85], "H5–Al(s)": [2.0]}, "own_bonds_Å": {"Ru1–Cl2": 2.44, "Ru1–Cl3": 2.39, "Ru1–Cl4": 2.53}, "bader_charge_e": -1.93, "bader_charges_e": {"Ru1": -0.22, "Cl2": -0.47, "Cl3": -0.46, "Cl4": -0.46, "H5": -0.32}, "work_function_eV": {"clean": 4.91, "with_it": 4.79}, "d_band_centre_of_the_bonded_atoms_when_clean_eV": -0.83, "largest_move_of_a_slab_atom_Å": 0.3, "wavenumbers_cm-1": "389i 94 99 109 123 160 166 171 180 190 198 224 263 696 1090", "structure_Å": "Ru1 0.00 0.00 1.84; Cl2 2.40 0.31 2.11; Cl3 -2.37 -0.17 2.10; Cl4 0.65 -2.43 2.12; H5 -0.38 1.97 1.19; Al(s) -0.80 -1.27 -0.16; Al(s) 0.90 1.21 -0.14; Ru(s) -1.74 1.23 0.18; Ru(s) 1.84 -1.30 0.26; Ru(s) 3.49 1.11 0.03; Ru(s) -3.39 -1.18 0.04; Ru(s) 0.11 -3.68 0.05"}}, "run_times": ["a search for a fragment's poses with the learned potential PET-MAD (69 atoms): 226 s on 16 vCPUs (AMD EPYC).", "a search for a step's saddles with the learned potential PET-MAD (69 atoms): 606 s on 16 vCPUs (Intel Xeon).", "rev-vdW-DF2 search for a saddle and its ends in our DFT code, with the learned potential PET-MAD choosing the steps (69 atoms): 464 s on 16 vCPUs (AMD EPYC).", "rev-vdW-DF2 relaxation of a slab in our DFT code (64 atoms): 22 s on 16 vCPUs (AMD EPYC).", "rev-vdW-DF2 single point on a slab in our DFT code, with a search for lower electronic states, 3 runs (64 to 69 atoms): 40 to 566 s each on 16 vCPUs (AMD EPYC, Intel Xeon).", "r²SCAN+rVV10 single point on a slab in our DFT code, with a search for lower electronic states, 2 runs (64 to 69 atoms): 60 to 133 s each on 16 vCPUs (AMD EPYC).", "optB88-vdW single point on a slab in our DFT code, with a search for lower electronic states, 2 runs (64 to 69 atoms): 61 to 66 s each on 16 vCPUs (Intel Xeon).", "RPBE single point on a slab in our DFT code, with a search for lower electronic states, 2 runs (64 to 69 atoms): 22 to 33 s each on 16 vCPUs (AMD EPYC, Intel Xeon).", "searches for saddles and their ends with a learned potential, and not DFT (69 atoms): 17 s on one shared H100.", "rev-vdW-DF2 force constants of an adsorbate by finite differences in our DFT code (69 atoms): 625 s on 16 vCPUs (Intel Xeon)."]}